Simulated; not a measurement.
{"formula": "Ba6PtRu2O12Cl2", "space_group": "P-3m1", "property": "electronic permittivity and Born charges", "method": {"name": "HSE06 perturbation theory, with the ions held, on the structure from r²SCAN, in its magnetic order and averaged over that order's domains", "program": "dft", "known_error": "In our tests of HSE06 on 15 magnetic insulators, beside four in which it gave no value or didn't finish, the electronic permittivity was typically 6% from the measured one, and no crystal's mean error was much over 10%, except in two compounds of Eu, whose values were 20 and 51% too high, but no tested crystal had a moment on a 4d or 5d metal."}, "notes": ["The indices and the reflectance, at normal incidence, hold well below the gap and above the vibrations, and the polarisability is by Clausius and Mossotti's relation. A single permittivity is a mean over directions, and the single index and the reflectance follow from the mean electronic permittivity. The principal indices are listed lowest first, and the birefringence is their spread.", "Tensors have x along a and y in the plane of a and b, and a Born tensor is that of the atom at its site's listed position, with a row for each direction of the field. An element's sites are numbered in the structure's order.", "The structure's stability wasn't tested in HSE06.", "The values leave out spin–orbit coupling.", "The remaining notes are on the crystal's structure and ground state.", "The magnetic orders were compared without spin–orbit coupling, which is strong on Ru, and can change which is lowest.", "r²SCAN can choose the wrong magnetic order, or give one to a crystal that really has none."], "caution": "Some of these results are doubtful; see the notes after them.", "structure": {"cell": {"a": 5.825, "c": 15.143}, "sites": [["Ba", "2d", "1/3", "2/3", 0.081], ["Ba", "2d", "1/3", "2/3", 0.3644], ["Ba", "2d", "1/3", "2/3", 0.7863], ["Pt", "1a", 0, 0, 0], ["Ru", "2c", 0, 0, 0.1816], ["O", "6i", 0.1517, 0.8483, 0.9133], ["O", "6i", 0.1609, 0.8391, 0.2424], ["Cl", "2d", "1/3", "2/3", 0.5775]], "relaxed_in": "r²SCAN", "starting_structure": "a measured one from the Crystallography Open Database"}, "values": {"electronic_permittivity": 3.71, "refractive_index": 1.93, "principal_refractive_indices": [1.907, 1.936, 1.936], "birefringence": 0.029, "reflectance_below_the_gap": 0.1, "electronic_polarisability_Å3_per_formula_unit": 50.4, "electronic_permittivity_tensor": [[3.75, 0, 0], [0, 3.75, 0], [0, 0, 3.64]], "born_charges_e": [{"site": "Ba1", "mean": 2.58, "tensor": [[3.14, 0, 0], [0, 3.14, 0], [0, 0, 1.46]]}, {"site": "Ba2", "mean": 3.29, "tensor": [[2.85, 0, 0], [0, 2.85, 0], [0, 0, 4.17]]}, {"site": "Ba3", "mean": 2.72, "tensor": [[3.05, 0, 0], [0, 3.05, 0], [0, 0, 2.06]]}, {"site": "Pt", "mean": 1.95, "tensor": [[1.58, 0, 0], [0, 1.58, 0], [0, 0, 2.7]]}, {"site": "Ru", "mean": 4.28, "tensor": [[4.49, 0, 0], [0, 4.49, 0], [0, 0, 3.87]]}, {"site": "O1", "mean": -1.85, "tensor": [[-2.19, 0.53, 0.13], [0.53, -1.58, -0.08], [0.14, -0.08, -1.78]]}, {"site": "O2", "mean": -2.29, "tensor": [[-3.04, 0.88, -1.32], [0.88, -2.02, 0.76], [-0.9, 0.52, -1.8]]}, {"site": "Cl", "mean": -1.45, "tensor": [[-1.08, 0, 0], [0, -1.08, 0], [0, 0, -2.17]]}]}, "ground_state": {"method": "r²SCAN", "program": "dft", "energy_above_hull_meV_per_atom": 1, "magnetic_order": "antiferromagnetic"}, "notes_on_the_results": {"notes": ["Where the gap without exact exchange is narrow or closed, as it is here, HSE06's electronic permittivity can be far off.", "The remaining notes are on the crystal's structure and ground state.", "A non-collinear magnetic order, of which none was calculated, is likely to be lower.", "Without a U, the gap in r²SCAN of a compound with moments on an open d shell can be several times too narrow."]}, "run_times": {"this_property": ["HSE06 single point (46 atoms, 15 k-points, spin-polarised): 1.9 min on 16 vCPUs (AMD EPYC).", "HSE06 DFPT permittivity and Born charges with their ground state (46 atoms, 15 k-points, further k-points of its own for the field's response, spin-polarised): 29 min on 32 vCPUs (AMD EPYC).", "Together these used 16 vCPU-hours."]}}